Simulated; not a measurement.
{"formula": "Ba2MnSi2O7", "space_group": "P4_2/mnm", "property": "effective masses", "method": {"name": "r²SCAN+U without spin–orbit coupling or phonons, as the bare bands' conductivity masses, averaged over each edge's carriers at 300 K", "program": "The DFT code and BoltzTraP2 26.3.1"}, "notes": ["A carrier's mass is the harmonic mean over directions.", "The distance to the next band is the least at one k-point, among the states within 0.1 eV of the edge.", "The moments are held in their order, which a real crystal may have lost at 300 K. Another order, even of nearly the same energy, can halve or double a heavy mass.", "Values are capped at 50 mₑ. A heavier mass is only rough, and the interpolation's noise can make it far too light.", "These masses can depend strongly on the U, and with the same U two codes differed by a quarter in one of our tests. Real carriers in such a crystal may hop as small polarons, which are left out.", "The remaining notes are on the crystal's structure and ground state.", "In our tests on oxides of divalent Mn or Ni, the gap in r²SCAN with a U was mostly too narrow, by up to 1.8 eV.", "r²SCAN+U can choose the wrong magnetic order, or give one to a crystal that really has none."], "caution": "Some of these results are doubtful; see the notes after them.", "structure": {"cell": {"a": 8.28, "c": 10.96}, "sites": [["Ba", "4f", 0.156, 0.156, 0], ["Ba", "4g", 0.3186, 0.6814, 0], ["Mn", "4d", 0, 0.5, 0.25], ["Si", "8j", 0.3652, 0.3652, 0.2162], ["O", "4e", 0, 0, 0.3342], ["O", "8j", 0.3641, 0.3641, 0.3626], ["O", "16k", 0.0779, 0.6968, 0.3482]], "relaxed_in": "r²SCAN+U (U = 1.7 eV on Mn)", "starting_structure": "a calculated one from the Open Quantum Materials Database"}, "values": {"electron_mass_mₑ": 0.51, "electron_masses_by_direction_mₑ": {"in the ab plane": 0.47, "along c": 0.6}, "electron_density_of_states_mass_mₑ": 0.5, "effective_density_of_conduction_states_at_300_K_per_cm3": 8.8e+18, "conduction_bottom_at": "Γ", "distance_to_the_next_conduction_band_of_its_spin_eV": 0.62, "hole_mass_mₑ": "over 50", "hole_masses_by_direction_mₑ": {"in the ab plane": "over 50", "along c": "over 50"}, "hole_density_of_states_mass_mₑ": 29, "effective_density_of_valence_states_at_300_K_per_cm3": 3.9e+21, "valence_top_at": "A", "distance_to_the_next_valence_band_of_its_spin_eV": 0.0}, "ground_state": {"method": "r²SCAN+U", "program": "dft", "energy_above_hull_meV_per_atom": 7, "magnetic_order": "antiferromagnetic"}, "notes_on_the_results": {"notes": ["The valence band comes within 0.02 eV of its top at Γ too.", "Holes, whose edge lies at A: 510 mₑ in the ab plane and 210 along c, with a harmonic mean of 350. Their band comes within 0.02 eV of that edge at Γ, where the gap counts as direct. Their density-of-states mass, with all bands and valleys, is 29.0 mₑ. At the edge's own wavevector, the next band of its spin lies 0.01 eV lower. Among the states within 0.1 eV of the edge, that vertical distance falls to zero.", "The remaining notes are on the crystal's structure and ground state.", "The crystal lies 7 meV per atom above another structure of this formula, one from OQMD in space group P-42_1m."], "on_the_method": {"known_error": "We have no test on magnets or on bands as narrow as its holes', whose masses depend strongly on the functional and the U, and whose real carriers often hop as small polarons."}}, "run_times": {"this_property": ["r²SCAN+U single point with band energies, 7 runs (48 atoms, 64 k-points, spin-polarised): from 42 s (bands at 16 k-points) to 8.1 min (bands at 160 k-points) on 16 vCPUs, summing to 30 min.", "BoltzTraP2, band interpolation and Boltzmann transport (48 atoms, 16 bands, 92 irreducible k-points): 3 s on 4 vCPUs (Intel Xeon).", "Together these used 8.1 vCPU-hours."]}}